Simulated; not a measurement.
{"material": "amorphous SiO₂/largely crystalline HfO₂ with an oxide layer of Be, at 3.6×10¹⁴ cations/cm²", "family": "thinner and thicker dipole layers between amorphous silica and largely crystalline hafnia", "design": {"dopant": "Be", "codopant": null, "share": 50, "cations": 4}, "added_cations_1e14_per_cm2": {"Be": 3.63}, "method": "Learned potentials made this structure. NEP89 quenched the two films, and PET-MAD relaxed them, and then, with every mass set to 25 u, melted the middle of the stack at 5000 K, held it at 3200 K for 4.5 ps, cooled it to 1400 K in 9 ps and then to 100 K, and relaxed it. r²SCAN at 500 eV (PAW, Γ point, dipole correction) then relaxed it for up to 12 steps, towards 0.12 eV/Å. Atoms tagged 0 stayed where the potentials put them, and those tagged 2 moved as one body. The undoped stacks' and crystalline oxides' values were calculated beforehand in the DFT code, with the same PAW files. A threshold shift is the vacuum step of a blank, which is the same stack with a layer of HfO₂, less this stack's. The blank's layer has as many cations as this one. What HSE06 adds to the blank is taken from a blank with eight. No cell was tested for whether bonds still join the silica to the hafnia.", "check_against_measurements": "At this dose the method failed its check. With La, Al and Y, mean shifts from the blank were 0.165 V off, where predicting no shift gives 0.166, though the three came out in the measured order. From the stack with no layer, which wasn't the check's zero, they were 0.05 V off. The measured values were interpolated or scaled from other doses, and the other elements and quantities are unchecked at this one. No measured shift was compared for Be.", "limits": "There is no silicon channel, gate metal or fixed charge, and the layer was put at the interface by hand. The potentials have no explicit long-range electrostatics. PET-MAD's energies favour large dipoles more than r²SCAN's do, so it probably exaggerates differences between layers. The slab's free faces can set its gap. The melt's height is fixed by an assumed volume for each oxide, which the added thickness mostly repeats.", "note": "This is one small glass. Its step scatters from glass to glass by 0.6 to 1.2 V, depending on the layer, so only the mean of many is a prediction. A state's shares are as the DFT code divides it among the atoms, and another division would give other shares.", "zero_of_the_shifts": "The blank only adds HfO₂ to HfO₂, which should shift nothing, yet its vacuum step lies 0.21 ± 0.05 V from that of the stack with no layer, for an unknown cause. So the zero of these shifts is unsure by about that much, and those from the blank were mostly more negative than the measured ones.", "threshold_shift_of_all_cells_V": {"mean": 0.007, "standard_error": 0.064, "cells": 128, "mean_from_the_stack_with_no_layer": 0.22}, "r2SCAN": {"vacuum_step_hafnia_less_silica_eV": -0.65, "slab_gap_eV": 4.283, "highest_filled_state_shares": {"Si": 0.0, "O": 0.92, "Hf": 0.06, "Be": 0.01}, "lowest_empty_state_shares": {"Si": 0.03, "O": 0.53, "Hf": 0.42, "Be": 0.01}, "threshold_shift_V": -0.61, "largest_force_left_eV_per_angstrom": 0.082, "dopants": {"Be": {"effective_coordination_number": 2.98, "oxygen_bond_angstrom": 1.586, "share_of_its_oxygens_on_Si": 0.55, "share_of_its_oxygens_on_Hf": 0.45}}, "Si_O_Si_bridges": 44, "oxygens_on_one_Si": 8, "O_O_bonds": 0}, "structure_from_the_learned_potentials": {"cell_angstrom": [10.5, 10.5, 27.0], "elements": "Si O Si O O O O O O Si O O O O Si Si O Si O Si O O O O Si O Si Si O O Si O O Si Si Si O O O Si O Si O O O Si Si Si Si O O O O O O O O O O O Si Si O O Si O O Si O O O O O O O Hf Hf O O Hf O O O Hf O O Hf O Hf O O Hf O Hf O O Hf Hf O O Hf O O Hf O O O O Hf Hf Hf O O O O O Hf O Hf O O O O O O O O Hf Hf O O O Hf Hf Hf O O O O O O Hf Hf O Be O O O O Be Be Be", "tags": "00010100001101010001111001111001111101100101001000011001000111011110001111212111112121212121211111221211212122221112212222211211122122121222122211111111", "positions_angstrom": [[9.522, 5.212, 6.441], [1.116, 10.161, 7.651], [8.882, 2.516, 6.434], [2.658, 9.658, 11.963], [2.77, 6.05, 5.608], [0.535, 7.939, 12.572], [8.828, 3.955, 5.657], [6.67, 3.954, 9.007], [2.35, 8.626, 5.726], [1.227, 9.735, 6.062], [3.089, 7.364, 12.596], [6.716, 1.015, 15.801], [7.623, 1.512, 6.167], [4.834, 7.804, 10.366], [9.323, 7.994, 6.381], [3.417, 4.375, 9.155], [2.025, 3.406, 5.346], [4.542, 7.228, 8.892], [2.175, 1.933, 7.397], [2.209, 0.569, 11.309], [8.795, 1.269, 10.467], [0.55, 1.816, 9.34], [2.655, 2.071, 11.775], [5.944, 7.46, 8.073], [6.15, 8.318, 6.693], [4.87, 5.614, 12.204], [8.656, 5.821, 11.112], [10.362, 7.989, 9.485], [2.64, 0.407, 9.729], [8.635, 5.38, 7.808], [1.447, 2.0, 5.939], [7.315, 9.585, 10.722], [6.169, 2.185, 10.973], [6.856, 9.398, 12.296], [10.305, 1.738, 10.776], [1.925, 3.55, 11.608], [1.71, 0.561, 5.219], [4.262, 3.046, 9.443], [5.767, 8.134, 12.557], [3.375, 7.465, 6.177], [9.518, 6.581, 5.598], [6.271, 1.754, 12.542], [7.717, 8.217, 6.273], [4.334, 5.677, 9.374], [3.365, 7.484, 7.802], [2.111, 4.739, 6.322], [1.91, 8.165, 11.767], [8.258, 4.146, 8.784], [6.875, 0.624, 7.333], [3.033, 4.495, 7.618], [9.944, 7.774, 7.887], [8.151, 9.077, 13.22], [0.209, 3.14, 11.68], [5.924, 9.937, 6.785], [8.842, 2.826, 8.032], [9.796, 9.459, 9.842], [4.935, 7.755, 5.722], [0.576, 4.932, 6.821], [10.242, 9.147, 5.692], [1.408, 7.962, 10.168], [8.435, 10.307, 9.784], [5.808, 2.659, 9.475], [5.98, 1.523, 8.325], [9.545, 6.897, 10.321], [5.606, 6.818, 11.494], [8.817, 4.428, 10.26], [9.224, 5.458, 12.576], [1.67, 0.915, 8.549], [10.326, 1.927, 6.062], [8.086, 10.448, 8.178], [2.131, 4.191, 10.123], [2.53, 3.985, 16.608], [4.268, 9.258, 14.436], [0.596, 0.582, 11.595], [1.369, 4.733, 21.777], [1.258, 10.442, 16.405], [8.374, 6.178, 20.247], [5.167, 3.254, 16.729], [5.924, 8.783, 16.804], [10.282, 6.969, 17.479], [10.094, 1.434, 16.023], [1.323, 1.44, 17.991], [6.617, 2.342, 19.771], [9.844, 8.37, 14.007], [1.362, 2.29, 21.714], [2.286, 6.653, 15.936], [3.118, 3.585, 21.353], [8.126, 3.217, 16.683], [6.619, 3.592, 21.357], [0.51, 8.797, 17.305], [4.872, 9.984, 21.773], [3.234, 2.436, 17.452], [10.116, 7.585, 19.756], [2.985, 7.437, 17.54], [10.059, 4.669, 17.035], [3.044, 1.105, 15.964], [8.408, 2.062, 14.84], [4.717, 10.189, 16.008], [6.622, 10.312, 19.96], [8.375, 9.99, 21.771], [6.637, 1.982, 17.559], [3.122, 5.056, 19.961], [1.448, 6.294, 18.253], [6.497, 7.08, 17.469], [10.118, 10.311, 19.95], [3.87, 5.21, 14.55], [3.117, 2.335, 19.765], [7.848, 1.701, 13.006], [4.872, 0.927, 20.251], [10.122, 8.839, 21.339], [1.37, 0.924, 20.239], [10.111, 2.339, 19.76], [4.719, 6.421, 18.056], [9.773, 3.621, 14.345], [8.381, 6.584, 18.085], [8.37, 2.297, 21.723], [4.872, 6.174, 20.25], [5.303, 2.595, 13.531], [3.123, 8.837, 21.343], [6.632, 7.59, 19.765], [3.125, 7.584, 19.761], [3.124, 10.308, 19.953], [4.866, 4.736, 21.781], [6.738, 5.773, 15.949], [0.41, 9.772, 14.735], [1.371, 7.542, 21.709], [4.89, 1.029, 18.051], [9.971, 2.638, 17.63], [8.671, 4.992, 15.556], [8.382, 7.546, 21.722], [6.621, 5.063, 19.968], [7.129, 6.402, 11.096], [8.37, 0.931, 20.245], [1.371, 6.17, 20.243], [5.437, 4.074, 14.91], [4.865, 2.292, 21.727], [8.45, 1.285, 18.202], [4.877, 7.543, 21.72], [8.371, 4.74, 21.778], [10.121, 5.057, 19.957], [3.074, 9.346, 16.987], [6.627, 8.84, 21.349], [10.117, 3.586, 21.349], [1.373, 9.984, 21.764], [3.471, 5.634, 12.993], [2.219, 4.648, 12.685], [5.908, 0.156, 12.642], [7.364, 3.858, 14.435], [9.528, 6.931, 15.457], [9.907, 4.114, 12.902], [2.731, 5.208, 15.656], [4.18, 8.431, 13.197]]}, "structure_after_r2SCAN": {"cell_angstrom": [10.5, 10.5, 27.0], "elements": "Si O Si O O O O O O Si O O O O Si Si O Si O Si O O O O Si O Si Si O O Si O O Si Si Si O O O Si O Si O O O Si Si Si Si O O O O O O O O O O O Si Si O O Si O O Si O O O O O O O Hf Hf O O Hf O O O Hf O O Hf O Hf O O Hf O Hf O O Hf Hf O O Hf O O Hf O O O O Hf Hf Hf O O O O O Hf O Hf O O O O O O O O Hf Hf O O O Hf Hf Hf O O O O O O Hf Hf O Be O O O O Be Be Be", "tags": "00010100001101010001111001111001111101100101001000011001000111011110001111212111112121212121211111221211212122221112212222211211122122121222122211111111", "positions_angstrom": [[9.522, 5.212, 6.441], [1.116, 10.161, 7.651], [8.882, 2.516, 6.434], [2.685, 9.699, 11.92], [2.77, 6.05, 5.608], [0.464, 8.116, 12.497], [8.828, 3.955, 5.657], [6.67, 3.954, 9.007], [2.35, 8.626, 5.726], [1.227, 9.735, 6.062], [3.013, 7.428, 12.498], [6.517, 1.371, 15.635], [7.623, 1.512, 6.167], [4.809, 7.824, 10.36], [9.323, 7.994, 6.381], [3.404, 4.388, 9.147], [2.025, 3.406, 5.346], [4.542, 7.228, 8.892], [2.175, 1.933, 7.397], [2.228, 0.634, 11.303], [8.788, 1.297, 10.463], [0.534, 1.811, 9.313], [2.645, 2.143, 11.761], [5.944, 7.46, 8.073], [6.15, 8.318, 6.693], [4.888, 5.717, 12.326], [8.618, 5.879, 11.109], [10.325, 8.018, 9.475], [2.658, 0.451, 9.726], [8.635, 5.38, 7.808], [1.447, 2.0, 5.939], [7.206, 9.683, 10.67], [6.13, 2.235, 10.914], [6.744, 9.56, 12.249], [10.3, 1.759, 10.754], [1.886, 3.604, 11.567], [1.71, 0.561, 5.219], [4.234, 3.051, 9.397], [5.685, 8.284, 12.541], [3.375, 7.465, 6.177], [9.518, 6.581, 5.598], [6.16, 1.885, 12.488], [7.717, 8.217, 6.273], [4.323, 5.683, 9.396], [3.365, 7.484, 7.802], [2.111, 4.739, 6.322], [1.844, 8.241, 11.697], [8.258, 4.146, 8.784], [6.875, 0.624, 7.333], [3.033, 4.495, 7.618], [9.944, 7.774, 7.887], [8.064, 9.315, 13.143], [0.19, 3.173, 11.633], [5.924, 9.937, 6.785], [8.842, 2.826, 8.032], [9.739, 9.467, 9.869], [4.935, 7.755, 5.722], [0.576, 4.932, 6.821], [10.242, 9.147, 5.692], [1.381, 8.013, 10.109], [8.398, 10.344, 9.788], [5.78, 2.679, 9.432], [5.98, 1.523, 8.325], [9.521, 6.911, 10.288], [5.588, 6.923, 11.549], [8.769, 4.472, 10.275], [9.228, 5.562, 12.566], [1.67, 0.915, 8.549], [10.326, 1.927, 6.062], [8.086, 10.448, 8.178], [2.094, 4.206, 10.07], [2.219, 4.387, 16.463], [4.067, 9.539, 14.285], [0.614, 0.613, 11.564], [1.137, 5.214, 21.512], [1.095, 10.853, 16.178], [8.142, 6.659, 19.982], [4.979, 3.696, 16.403], [5.783, 9.17, 16.523], [10.026, 7.33, 17.234], [9.878, 1.705, 15.885], [1.126, 1.867, 17.754], [6.385, 2.824, 19.506], [9.815, 8.762, 13.89], [1.13, 2.771, 21.449], [2.126, 7.053, 15.672], [2.886, 4.067, 21.088], [7.941, 3.631, 16.389], [6.387, 4.074, 21.092], [0.351, 9.132, 16.951], [4.64, 10.465, 21.508], [3.027, 2.847, 17.198], [9.884, 8.066, 19.491], [2.739, 7.874, 17.285], [9.824, 5.119, 16.758], [2.848, 1.517, 15.709], [8.251, 2.334, 14.707], [4.544, 10.58, 15.785], [6.39, 10.794, 19.695], [8.143, 10.471, 21.506], [6.408, 2.468, 17.314], [2.89, 5.538, 19.696], [1.219, 6.717, 17.992], [6.269, 7.429, 17.127], [9.887, 10.793, 19.685], [3.654, 5.47, 14.461], [2.885, 2.816, 19.5], [7.734, 1.8, 12.917], [4.64, 1.408, 19.986], [9.89, 9.32, 21.074], [1.138, 1.405, 19.974], [9.879, 2.82, 19.494], [4.487, 6.857, 17.772], [9.732, 3.769, 14.253], [8.119, 7.027, 17.84], [8.138, 2.778, 21.458], [4.64, 6.656, 19.985], [5.189, 2.788, 13.399], [2.892, 9.319, 21.078], [6.4, 8.072, 19.5], [2.894, 8.065, 19.496], [2.892, 10.79, 19.688], [4.634, 5.217, 21.516], [6.595, 6.121, 15.584], [0.379, 10.245, 14.429], [1.14, 8.023, 21.444], [4.678, 1.49, 17.801], [9.785, 3.066, 17.386], [8.553, 5.331, 15.153], [8.15, 8.028, 21.457], [6.389, 5.544, 19.703], [7.107, 6.493, 11.143], [8.138, 1.412, 19.98], [1.139, 6.651, 19.978], [5.35, 4.473, 14.567], [4.633, 2.774, 21.462], [8.228, 1.779, 17.953], [4.645, 8.024, 21.455], [8.139, 5.222, 21.513], [9.889, 5.538, 19.692], [2.91, 9.792, 16.799], [6.395, 9.321, 21.084], [9.886, 4.068, 21.084], [1.141, 10.465, 21.499], [3.329, 5.816, 12.937], [2.122, 4.764, 12.588], [5.763, 0.295, 12.578], [7.288, 4.145, 14.07], [9.358, 7.307, 15.213], [9.946, 4.212, 12.833], [2.525, 5.577, 15.524], [3.991, 8.676, 13.074]]}, "run_times": ["melt and quench of 2 cells with the learned potential PET-MAD, 64 runs (152 atoms): 2,042 to 4,110 s each on 4 vCPUs (AMD EPYC, Intel Xeon).", "r²SCAN relaxation, 128 runs (152 atoms): 95 to 919 s each on 16 vCPUs (AMD EPYC, Intel Xeon).", "HSE06 single point, 4 runs (152 atoms): 384 to 696 s each on 16 vCPUs (AMD EPYC, Intel Xeon)."]}